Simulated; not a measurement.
{"formula": "MnRhO4", "space_group": "I4_1md", "property": "electric field gradients and quadrupole couplings", "method": {"name": "r²SCAN+U (U = 1.7 eV on Mn)", "program": "dft", "known_error": "In our tests on 74 crystals, none a known magnet or with a U, 83 quadrupole couplings lay typically 10% from the measured ones, but small ones can be far off, and in four salts with nearly degenerate d orbitals Fe's Mössbauer splittings were mostly 1.6 to 3 times too large."}, "notes": ["The gradients are for atoms at rest. Vzz is the tensor's principal value of largest size. A coupling is the size of eQVzz/h, for the isotope's tabulated quadrupole moment Q (Stone, IAEA, INDC(NDS)-0833, 2021). A site's number counts its element's sites in the structure's order.", "The gradients are those of the magnetic state, whose order, uneven filling of the orbitals or slight distortion can give a site a gradient or an asymmetry that the structure's symmetry forbids. Where it makes a site's atoms differ, the largest is given. An NQR line leaves out the hyperfine field of that order, which would split it.", "The remaining notes are on the crystal's structure and ground state.", "r²SCAN+U can choose the wrong magnetic order, or give one to a crystal that really has none."], "caution": "Some of these results are doubtful; see the notes after them.", "structure": {"cell": {"a": 6.297, "c": 5.968}, "sites": [["Mn", "4a", 0, 0, 0], ["Rh", "4a", 0, 0, 0.5006], ["O", "8b", 0, 0.196, 0.2401], ["O", "8b", 0, 0.1943, 0.7579]], "relaxed_in": "r²SCAN+U (U = 1.7 eV on Mn)", "starting_structure": "a calculated one from the Alexandria database"}, "values": {"sites": {"Mn": {"Vzz_1e21_V_per_m2": 2.32, "asymmetry": 0.56, "Vzz_axis": "at right angles to c", "isotope": "55Mn", "quadrupole_coupling_size_MHz": 18.5, "highest_NQR_line_MHz": 5.25}, "Rh": {"Vzz_1e21_V_per_m2": -7.35, "asymmetry": 0.21}, "O1": {"Vzz_1e21_V_per_m2": -11.5, "asymmetry": 0.22, "isotope": "17O", "quadrupole_coupling_size_MHz": 7.11, "highest_NQR_line_MHz": 2.11}, "O2": {"Vzz_1e21_V_per_m2": -9.27, "asymmetry": 0.4, "isotope": "17O", "quadrupole_coupling_size_MHz": 5.74, "highest_NQR_line_MHz": 1.67}}}, "ground_state": {"method": "r²SCAN+U", "program": "dft", "energy_above_hull_meV_per_atom": 22, "magnetic_order": "ferrimagnetic"}, "notes_on_the_results": {"notes": ["By Löwdin's projections, Mn's d orbitals hold 4.94 electrons, and dxy + dx²−y² − (dxz + dyz)/2 − dz² is +0.04, with z along the axis of Vzz. These counts move charge from anions to cations, so they compare only between sites with like neighbours, and to about 0.03 electron. A positive imbalance makes Vzz more positive, but uneven p orbitals, which aren't counted, often outweigh it.", "At Rh, O1 and O2, a coarser mesh of k-points may change the gradient by up to a quarter, or by 0.04 × 10²¹ V/m² where it is small.", "The remaining notes are on the crystal's structure and ground state.", "The electrons with a U may settle in several states, and this is the lowest that a search found in this cell.", "The crystal comes out as a metal with its U, which suits insulators: a U favours moments, and an order of charges or orbitals that would open a gap can be missed.", "The ground state leaves out spin–orbit coupling, which is strong on Rh, and can change or remove the moments, and with them the order and any gap."]}, "run_times": {"this_property": ["r²SCAN+U single point with electric field gradients, 2 runs (12 atoms, spin-polarised): 30 s (9×9×9 k-mesh) and 64 s (12×12×12 k-mesh) on 16 vCPUs (AMD EPYC).", "r²SCAN+U single point (12 atoms, 9×9×9 k-mesh, spin-polarised): 39 s on 16 vCPUs (AMD EPYC).", "Together these used 35 vCPU-minutes."]}}